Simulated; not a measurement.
{"formula": "BaZn2(SeO3)2Cl2", "space_group": "R-3m", "property": "effective masses", "method": {"name": "r²SCAN without spin–orbit coupling or phonons, as the bare bands' conductivity masses, averaged over each edge's carriers at 300 K", "program": "The DFT code and BoltzTraP2 26.3.1", "known_error": "In our tests against HSE06 with spin–orbit coupling, r²SCAN's mean masses were 8% off for the electrons of 12 semiconductors and 13% off for the holes of nine, which were mostly too light."}, "notes": ["A carrier's mass is the harmonic mean over directions.", "The distance to the next band is the least at one k-point, among the states within 0.1 eV of the edge.", "Coordinates of k are in the reciprocal axes of the conventional cell.", "The remaining notes are on the crystal's structure and ground state.", "The gap in r²SCAN is typically 20 to 30% too narrow, by our tests."], "values": {"electron_mass_mₑ": 1.7, "electron_masses_by_direction_mₑ": {"in the ab plane": 1.5, "along c": 2.1}, "electron_density_of_states_mass_mₑ": 5.8, "effective_density_of_conduction_states_at_300_K_per_cm3": 3.5e+20, "conduction_bottom_at": "near k = (0.29, 0, 0.92)", "distance_to_the_next_conduction_band_eV": 0.33, "hole_mass_mₑ": 1.7, "hole_masses_by_direction_mₑ": {"in the ab plane": 10, "along c": 0.64}, "hole_density_of_states_mass_mₑ": 4.4, "effective_density_of_valence_states_at_300_K_per_cm3": 2.3e+20, "valence_top_at": "Γ", "distance_to_the_next_valence_band_eV": 0.37}, "structure": {"cell": {"a": 5.512, "c": 24.672}, "sites": [["Ba", "3a", 0, 0, 0], ["Zn", "6c", 0, 0, 0.2327], ["Se", "6c", 0, 0, 0.4261], ["Cl", "6c", 0, 0, 0.1416], ["O", "18h", 0.1568, 0.8432, 0.3929]], "relaxed_in": "r²SCAN", "starting_structure": "a calculated one from the Open Quantum Materials Database"}, "ground_state": {"method": "r²SCAN", "program": "dft", "energy_above_hull_meV_per_atom": 0, "magnetic_order": "none"}, "run_times": {"this_property": ["r²SCAN single point with band energies, 2 runs (13 atoms, 49 k-points): 6 s (bands at 1 k-point) and 10 s (bands at 35 k-points) on 4 vCPUs (AMD EPYC).", "r²SCAN single point with band energies, 4 runs (13 atoms, 49 k-points): from 12 s (bands at 262 k-points) to 22 s (bands at 320 k-points) on 16 vCPUs (AMD EPYC), summing to 69 s.", "BoltzTraP2, band interpolation and Boltzmann transport (13 atoms, 6 bands, 475 irreducible k-points): 5 s on 4 vCPUs (AMD EPYC).", "Together these used 20 vCPU-minutes."]}}